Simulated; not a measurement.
{"formula": "Nb21S8", "space_group": "I4/m", "property": "surface energy and work function", "of": {"face": "(1 1 0)", "terminations": ["Nb, with S at 0.16 Å beneath it as cut", "S, with Nb at 0.37 Å and NbS at 0.58 Å beneath it as cut"]}, "method": {"name": "r²SCAN on a slab", "program": "dft", "known_error": "In our r²SCAN tests, work functions were 0.2 eV too low on average and up to 0.7 (37 faces of 16 crystals), and five elements' mean surface energies within 21% of measurement; compounds' are untested."}, "notes": ["The surface stress is rough: in our test on one face of a metal, it went from 0.8 to 1.9 N/m with the mesh and the thickness.", "The cut breaks 27.4 Nb–Nb (2.87 to 3.40 Å) and 22.4 Nb–S (2.48 to 2.82 Å) bonds per nm², for the two new faces together.", "The slab's two sides differ, so its energy and stress are their means, and any pair of numbers is in the order of the terminations.", "The slab is bare and stoichiometric. A learned potential (PET-OMat) chose its cut and starting positions, from which r²SCAN relaxed it, with its middle held. A reconstruction may have been missed, and no other thickness was tried."], "structure": {"cell": {"a": 16.84, "c": 3.369}, "sites": [["Nb", "2a", 0, 0, 0], ["Nb", "8h", 0.0198, 0.2775, 0], ["Nb", "8h", 0.0816, 0.5497, 0], ["Nb", "8h", 0.1852, 0.3838, 0], ["Nb", "8h", 0.1909, 0.8015, 0], ["Nb", "8h", 0.3656, 0.4516, 0], ["S", "8h", 0.0643, 0.1371, 0], ["S", "8h", 0.2129, 0.6356, 0]], "relaxed_in": "r²SCAN", "starting_structure": "a calculated one from the Materials Project", "slab": {"atoms": 29, "thickness_A": 11.9, "surface_cell": {"a": 3.37, "b": 12.03, "gamma": 81.9}}}, "values": {"mean_surface_energy_J_per_m2": 1.67, "work_function_eV": [4.36, 4.07], "mean_tensile_surface_stress_averaged_over_directions_N_per_m": 2.5, "outer_atoms_move_out_from_slab_middle_A": [{"Nb": -0.2}, {"S": 0.0}]}, "ground_state": {"method": "r²SCAN", "program": "dft", "energy_above_hull_meV_per_atom": 7, "magnetic_order": "none"}, "notes_on_the_results": {"notes": ["Another cut of this face gives 1.7 J/m²."]}, "run_times": {"this_property": ["The learned potential PET-OMat, first guess at the structure, which DFT may not use (29 atoms): 12 s on 4 vCPUs (Intel Xeon).", "The learned potential PET-OMat, screening and relaxations of candidate slabs, 4 runs: from 39 s (at most 112 atoms, 1 face) to 2.3 min (at most 180 atoms, 1 face) on 16 vCPUs, summing to 5.8 min.", "r²SCAN relaxation in a fixed cell, 4 runs (cell with vacuum): from 64 s (29 atoms, 33 k-points, 7 steps) to 2.4 min (58 atoms, 22 k-points, 10 steps) on 16 vCPUs (AMD EPYC), summing to 6.8 min.", "r²SCAN single point, 8 runs: from 78 s (58 atoms, 51 k-points, cell with vacuum) to 4.5 min (58 atoms, 306 k-points) on 16 vCPUs (AMD EPYC), summing to 16 min.", "Together these used 7.6 vCPU-hours.", "These runs were for 4 cuts of its faces together."]}}